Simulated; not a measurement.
{"series": "Core levels of the products of the adsorption of O on NHx-ended silicon nitride", "what_changes": "its form and face", "about": "These values are gathered from the members' own records, and the series may have further members that aren't given here. A pair of members is compared in the methods that have both. The methods disagree on it if two put it in opposite orders, each by more than any stated margin, and it's otherwise too close to tell if one is within that margin. Signs are counted likewise. A percentage is null where the mean size is within the margin. Agreement between methods doesn't show that they're right.", "quantities": [{"quantity": "O 1s binding energy from the clean face's vacuum level, in eV", "methods_and_checks": ["Plane-wave PAW DFT in VASP 6.6.1, as the difference of total energies with and without a core hole, corrected on a surface for the hole's periodic images. Each functional takes the same structure, which r²SCAN+rVV10 in our DFT code relaxed, mostly from a learned potential's proposal. Each element's binding energies are tied to one measured line, so the functionals' agreement on their size shows little, and it's their changes between members that test them. The runs have a frozen core, and on our test molecules r²SCAN's 2p shifts of Al, Si, P and S were on average 6 to 7% larger than all-electron PySCF's, by up to 0.6 eV, and some metals' were off by as large a share or more. A small shift whose initial- and final-state parts nearly cancel can be off by a larger one. A member with unlike atoms of an element gives the sort that its note names. Unless the quantity names an element, that atom can be of another element from one member to the next, as the one that binds comes first. Outside metals each face has its own zero, its vacuum level, so a change of binding energy between faces includes that of their potentials, and spectra wouldn't show it as it stands. Members can differ in their site and coverage, and their own records have the known errors."], "members": [{"member": "β-Si₃N₄(0001) with 6.0 NH₂ and 6.0 NH per nm²", "note": "1s of O, bonded to N and Si of the surface; its sort is unchecked against measurements", "r²SCAN": 536.39, "HSE06": 536.37, "PBEsol": 536.45}, {"member": "β-Si₃N₄(10-10) with 4.5 NH₂ and 4.5 NH per nm²", "note": "1s of O, bonded to N and Si of the surface; its sort is unchecked against measurements", "r²SCAN": 536.87, "HSE06": 536.87, "PBEsol": 536.99}], "agreement": {"margin": 0.1, "all methods": {"on_each_member's_sign": {"agree": 2, "disagree": 0}, "on_each_pair's_order": {"agree": 1, "disagree": 0}}, "HSE06 against r²SCAN": {"on_each_member's_sign": {"agree": 2, "disagree": 0}, "on_each_pair's_order": {"agree": 1, "disagree": 0}, "mean_difference": -0.01, "mean_absolute_difference_as_percent_of_the_mean_size": 0.0, "mean_absolute_difference_in_changes_between_members_as_percent_of_their_mean_size": 4.2}, "PBEsol against r²SCAN": {"on_each_member's_sign": {"agree": 2, "disagree": 0}, "on_each_pair's_order": {"agree": 1, "disagree": 0}, "mean_difference": 0.09, "mean_absolute_difference_as_percent_of_the_mean_size": 0.0, "mean_absolute_difference_in_changes_between_members_as_percent_of_their_mean_size": 12.5}}}, {"quantity": "shift from the substrate's own line, of a surface atom that the species has changed, in eV", "methods_and_checks": ["Plane-wave PAW DFT in VASP 6.6.1, as the difference of total energies with and without a core hole, corrected on a surface for the hole's periodic images. Each functional takes the same structure, which r²SCAN+rVV10 in our DFT code relaxed, mostly from a learned potential's proposal. Each element's binding energies are tied to one measured line, so the functionals' agreement on their size shows little, and it's their changes between members that test them. The runs have a frozen core, and on our test molecules r²SCAN's 2p shifts of Al, Si, P and S were on average 6 to 7% larger than all-electron PySCF's, by up to 0.6 eV, and some metals' were off by as large a share or more. A small shift whose initial- and final-state parts nearly cancel can be off by a larger one. A member with unlike atoms of an element gives the sort that its note names. Unless the quantity names an element, that atom can be of another element from one member to the next, as the one that binds comes first. Outside metals each face has its own zero, its vacuum level, so a change of binding energy between faces includes that of their potentials, and spectra wouldn't show it as it stands. Members can differ in their site and coverage, and their own records have the known errors."], "members": [{"member": "β-Si₃N₄(0001) with 6.0 NH₂ and 6.0 NH per nm²", "note": "2p3/2 of surface Si bonded to 3 N, and to O of the species; its sort is unchecked against measurements", "r²SCAN": 0.39, "HSE06": 0.4, "PBEsol": 0.37}, {"member": "β-Si₃N₄(10-10) with 4.5 NH₂ and 4.5 NH per nm²", "note": "2p3/2 of surface Si bonded to 3 N, and to O of the species; its sort is unchecked against measurements", "r²SCAN": 0.31, "HSE06": 0.33, "PBEsol": 0.3}], "agreement": {"margin": 0.1, "all methods": {"on_each_member's_sign": {"agree": 2, "disagree": 0}, "on_each_pair's_order": {"agree": 0, "disagree": 0, "too_close_to_tell": 1}}, "HSE06 against r²SCAN": {"on_each_member's_sign": {"agree": 2, "disagree": 0}, "on_each_pair's_order": {"agree": 0, "disagree": 0, "too_close_to_tell": 1}, "mean_difference": 0.015, "mean_absolute_difference_as_percent_of_the_mean_size": 4.3, "mean_absolute_difference_in_changes_between_members_as_percent_of_their_mean_size": null}, "PBEsol against r²SCAN": {"on_each_member's_sign": {"agree": 2, "disagree": 0}, "on_each_pair's_order": {"agree": 0, "disagree": 0, "too_close_to_tell": 1}, "mean_difference": -0.015, "mean_absolute_difference_as_percent_of_the_mean_size": 4.3, "mean_absolute_difference_in_changes_between_members_as_percent_of_their_mean_size": null}}}]}